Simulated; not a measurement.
{"formula": "Zr3Se", "space_group": "Pnma", "property": "orbital make-up of the electronic states", "method": {"name": "r²SCAN, with Löwdin's projections of the states", "program": "our DFT code", "known_error": "In our tests on 61 crystals, our DFT code and VASP agreed within 0.05 eV on a centre and 1 point on a share nine times in ten, but another choice of orbitals often changes a share by 10 to 60% of itself, and typically moves a centre by 0.1 eV, or by 0.3 for an early metal's d and 0.7 for a metal's p."}, "notes": ["Our DFT code projects the states on free atoms' orbitals, made orthogonal by Löwdin's method, and our own script averages over energy, so counts and shares are approximate.", "A shell's centre is the mean energy of the middle 80% of its filled states, over all its element's atoms, and its marks are the means around their 10% and 90% points. Its count includes its share of the bonds, so a formally empty shell has one too.", "Energies are from the Fermi level, and states are counted down to −17 eV. A shell may have gaps between its marks, so its centre is a mean and needn't be a level. Weight in a distant band can pull a mark far out, and the centre too.", "Densities of states are of both spins, and are converged to about 5%, except beside narrow peaks and in dips. Those at the Fermi level are averaged over about 0.1 eV, so beside a steep edge they take in its tail.", "The rest of the states lies in shells that aren't named, such as most elements' outer s, or in no orbital, as between the atoms. Most metals' empty p shells aren't projected on, so their neighbours' counts and shares take in part of that weight.", "These states are calculated without spin–orbit coupling, which would split Se 4p."], "structure": {"cell": {"a": 6.708, "b": 8.734, "c": 5.679}, "sites": [["Zr", "4c", 0.0233, 0.25, 0.1267], ["Zr", "8d", 0.1995, 0.0402, 0.6282], ["Se", "4c", 0.3956, 0.25, 0.9047]], "relaxed_in": "r²SCAN", "starting_structure": "a calculated one from the Alexandria database"}, "values": {"filled_shells": {"Zr 4d": {"electrons_per_atom": 3.2, "centre_eV": -1.68, "lower_mark_eV": -5.4, "upper_mark_eV": -0.4}, "Se 4p": {"electrons_per_atom": 4.3, "centre_eV": -5.74, "lower_mark_eV": -6.6, "upper_mark_eV": -4.3}}, "states_at_the_fermi_level_per_eV_per_atom": 0.61, "mean_states_per_eV_per_atom_in_ranges_from_the_fermi_level": {"−1.5 to 0 eV": 0.92, "−0.3 to 0 eV": 0.7, "0 to 0.3 eV": 0.54, "0 to 1.5 eV": 0.73}, "shares_at_the_fermi_level_percent": {"Zr 4d": 87, "Se 4p": 2, "the rest": 11}, "states_at_the_fermi_level_per_eV_per_atom_of_its_element": {"Zr 4d": 0.71, "Se 4p": 0.048}}, "ground_state": {"method": "r²SCAN", "program": "our DFT code", "energy_above_hull_meV_per_atom": 9, "magnetic_order": "none"}, "notes_on_the_results": {"notes": ["Within 1.5 eV of the Fermi level the density of states, per eV and atom and averaged over about 0.1 eV, is highest (1.16) at the lower end of that range. Within 1.5 eV of the Fermi level it is lowest (0.40) at +0.35 eV."]}, "run_times": {"this_property": ["Our DFT code, r²SCAN single point with density of states (16 atoms, 144 k-points, 960-point k-mesh for the density of states): 66 s on 16 vCPUs (AMD EPYC)."]}}